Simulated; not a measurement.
{"formula": "CrSnF4", "space_group": "C2/c", "property": "altermagnetism and spin splitting", "method": {"name": "r²SCAN+U (U = 1 eV on Cr)", "program": "dft", "known_error": "Its classing of a given order agreed with a second analysis for all 137 antiferromagnets in our tests, so it is as sure as the calculated order and structure."}, "notes": ["The values leave out spin–orbit coupling.", "The remaining notes are on the crystal's structure and ground state.", "In our tests on five chlorides and bromides, the gap in r²SCAN with a U was up to 1.5 eV too narrow. We have tested no fluoride, whose gap may be several eV too narrow.", "r²SCAN+U can choose the wrong magnetic order, or give one to a crystal that really has none."], "values": {"is_altermagnet": false, "largest_spin_moment_within_a_sphere_μB": 3.12, "best_other_order_less_best_altermagnet_meV_per_magnetic_atom": -3.5}, "structure": {"cell": {"a": 14.036, "b": 4.958, "c": 5.358, "beta": 111.41}, "sites": [["Cr", "4c", 0.25, 0.25, 0], ["Sn", "4e", 0, 0.2471, 0.25], ["F", "8f", 0.0855, 0.072, 0.9926], ["F", "8f", 0.1969, 0.4381, 0.6484]], "relaxed_in": "r²SCAN+U (U = 1 eV on Cr)", "starting_structure": "a calculated one from the Alexandria database"}, "ground_state": {"method": "r²SCAN+U", "program": "dft", "energy_above_hull_meV_per_atom": 81, "magnetic_order": "antiferromagnetic"}, "notes_on_the_results": {"notes": ["In the calculated order, spins are parallel out to 5.36 Å, and opposed in all of the Cr–Cr pairs at 6.53 Å and in none at 7.30 Å. The real crystal's pattern can be another.", "It isn't an altermagnet, since a translation takes one spin's atoms to the other's, which makes the two spins' bands the same at every k-point. Of the orders that were searched, the best altermagnet lies 3.5 meV per Cr higher. That compares the best order of each sort on the structure and k-points of the search's rougher runs, and so leaves out what each gains by relaxing.", "The remaining notes are on the crystal's structure and ground state.", "The crystal's relaxation began in space group P-1 with 12 atoms in the primitive cell, and ended within 0.03 Å of the higher symmetry of space group C2/c."]}}